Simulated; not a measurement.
{"formula": "V3RhN", "space_group": "Pm-3m", "property": "electric field gradients and quadrupole couplings", "method": {"name": "r²SCAN", "program": "dft", "known_error": "In our tests on 74 crystals, none a known magnet or with a U, 83 quadrupole couplings lay typically 10% from the measured ones, but small ones can be far off, and in four salts with nearly degenerate d orbitals Fe's Mössbauer splittings were mostly 1.6 to 3 times too large."}, "notes": ["The gradients are for atoms at rest. Vzz is the tensor's principal value of largest size. A coupling is the size of eQVzz/h, for the isotope's tabulated quadrupole moment Q (Stone, IAEA, INDC(NDS)-0833, 2021).", "The remaining notes are on the crystal's structure and ground state.", "r²SCAN can give a metal moments that are too large, or that the real one lacks, and can choose the wrong order."], "caution": "Some of these results are doubtful; see the notes after them.", "structure": {"cell": {"a": 3.9}, "sites": [["V", "3c", 0, 0.5, 0.5], ["Rh", "1a", 0, 0, 0], ["N", "1b", 0.5, 0.5, 0.5]], "relaxed_in": "r²SCAN", "starting_structure": "a calculated one from the Alexandria database"}, "values": {"sites": {"V": {"Vzz_1e21_V_per_m2": -7.29, "asymmetry": 0.14, "Vzz_axis": "along ⟨100⟩ (towards a neighbouring N)", "isotope": "51V", "quadrupole_coupling_size_MHz": 9.17, "highest_NQR_line_MHz": 1.96}, "Rh": {"Vzz_1e21_V_per_m2": 0.57, "asymmetry": 0.0}, "N": {"Vzz_1e21_V_per_m2": -0.03}}}, "ground_state": {"method": "r²SCAN", "program": "dft", "energy_above_hull_meV_per_atom": 78, "magnetic_order": "antiferromagnetic"}, "notes_on_the_results": {"notes": ["Among the atoms of V, Vzz lies along 3 different directions.", "By Löwdin's projections, V's d orbitals hold 3.86 electrons, and dxy + dx²−y² − (dxz + dyz)/2 − dz² is +0.01, with z along the axis of Vzz. These counts move charge from anions to cations, so they compare only between sites with like neighbours, and to about 0.03 electron. A positive imbalance makes Vzz more positive, but uneven p orbitals, which aren't counted, often outweigh it.", "At Rh and N, a coarser mesh of k-points may change the gradient by up to a quarter, or by 0.04 × 10²¹ V/m² where it is small.", "At N the asymmetry comes out as 0.00, and 14N's coupling and highest NQR line as 0.017 and 0.012 MHz. Only Vzz is given as a value, and it shows only that the gradient is near zero, since in a metal so small a one may be mostly the k-mesh's noise.", "The gradients are those of the magnetic state, whose order, uneven filling of the orbitals or slight distortion can give a site a gradient or an asymmetry that the structure's symmetry forbids. Where it makes a site's atoms differ, the largest is given. Vzz runs from −7.29 to −6.27 at V. An NQR line leaves out the hyperfine field of that order, which would split it."]}, "run_times": {"this_property": ["r²SCAN single point with electric field gradients, 2 runs (10 atoms, spin-polarised): 22 s (1,536 k-points) and 32 s (3,150 k-points) on 16 vCPUs (AMD EPYC).", "r²SCAN single point (10 atoms, 1,024 k-points, spin-polarised): 22 s on 16 vCPUs (AMD EPYC).", "Together these used 20 vCPU-minutes."]}}